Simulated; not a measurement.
{"formula": "BaSc(BO3)2", "space_group": "C2/c", "property": "a calculation that gave no result", "of": {"calculation": "magnetocrystalline anisotropy", "settings": {"functional": "r2SCAN", "self-consistent": false}}, "method": {"name": "magnetocrystalline anisotropy, for the crystal as relaxed in r²SCAN", "program": "dft"}, "notes": ["The remaining notes are on the crystal's structure and ground state.", "By the formula's charges, its anions' p bands have holes, which r²SCAN tends to spread too far. A real crystal would probably trap those, on single anions or between two, and so have a wider gap.", "r²SCAN can choose the wrong magnetic order, or give one to a crystal that really has none."], "structure": {"cell": {"a": 8.556, "b": 9.672, "c": 6.824, "beta": 108.71}, "sites": [["Ba", "4e", 0, 0.1201, 0.25], ["Sc", "4e", 0, 0.6875, 0.25], ["B", "8f", 0.2108, 0.4109, 0.2061], ["O", "8f", 0.0971, 0.3289, 0.0693], ["O", "8f", 0.1389, 0.1421, 0.6819], ["O", "8f", 0.1789, 0.4527, 0.7274]], "relaxed_in": "r²SCAN", "starting_structure": "a calculated one from the Alexandria database"}, "ground_state": {"method": "r²SCAN", "program": "dft", "energy_above_hull_meV_per_atom": 110, "magnetic_order": "ferromagnetic", "kind_of_order_is_decided_in_this_method": false}, "notes_on_the_results": {"notes": ["The anisotropy is not settled, since second variation couldn't be solved, and self-consistent runs alone aren't made for an order of so low a symmetry. The finest k-mesh has 63 points, with a smearing of 0.05 eV."]}, "run_times": {"this_calculation": ["r²SCAN single point with force-theorem magnetic anisotropy, stopped by an error (20 atoms, 63 k-points, spin-polarised): 21 s on 16 vCPUs (AMD EPYC).", "r²SCAN single point (20 atoms, 63 k-points, spin-polarised): 10 s on 16 vCPUs (AMD EPYC).", "pymatgen, Ewald sums of magnetic dipoles: 1 s on 4 vCPUs (AMD EPYC).", "Together these used 8.3 vCPU-minutes."]}}